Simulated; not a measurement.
{"guest": "Pt", "face": "NiSi(111)", "about": "Pt in place of Ni, from the face inwards. That bears on whether it gathers at the face of a growing film of NiSi, or is buried in it. The face was cut from the crystal with a = 5.16, b = 3.36, c = 5.60 Å, with Ni and Si outermost.", "method": "Plane-wave PAW DFT in VASP 6.6.1, with its usual datasets at 450 eV. rev-vdW-DF2 made the structures, from the proposals of the learned potential PET-MAD. RPBE, BEEF-vdW and r²SCAN+rVV10 are single points on those, with all lengths scaled to each one's own lattice. The face is an ideal one, in a small cell with no other defect, and energies are electronic unless they say otherwise. The slab is Ni36Si40, 10.7 Å thick with its lowest 26 atoms held, in a cell of 0.77 nm² by 24.3 Å. Its k-mesh is 2×3 shifted for structures and 4×5 shifted for energies, which are extrapolated from a Gaussian smearing of 0.2 eV, and have a dipole correction. The slab's runs have no spin, and each state was tested for a magnet from one start in rev-vdW-DF2. As the clean slab relaxed, an atom moved by 0.33 Å from the ideal cut. Against rev-vdW-DF2's, lengths are +1.0% in RPBE, +0.5% in BEEF-vdW, -0.8% in r²SCAN+rVV10. The guest is counted from solid Pt, and the atom that it replaces from ferromagnetic solid Ni, which needn't be in equilibrium with this compound.", "search": "One Ni atom was replaced in each of 4 of its planes. At each site, PET-MAD relaxed 32 starts up to 1.5 Å off the site, and DFT the lowest one or two that stayed within 2.4 Å of it and left the other atoms on theirs. Any structure in which whole planes of the film had slid was set aside, even if lower, since these values are for the unfaulted film. The guest may be lower between the atoms, on top of the face, or where a neighbour has filled the site, none of which is sought here, and nor is any barrier.", "known_errors": ["Our check against measurements, mostly quoted ones, had only lone atoms in pure metals, with no halogen and only two on a lattice site. It added the interstitials' zero-point energies. For the deepest H's energy against the enthalpy of solution in the bulk, in 14 cases (H), rev-vdW-DF2 was off by a mean 0.11 eV (24% of their mean size), and by 21% in the changes between them, which met our mark. The first figure is 42% in RPBE, 52% in BEEF-vdW and 23% in r²SCAN+rVV10. For the face's state against the deepest, beside the enthalpy of segregation, in 15 cases (C, S, Si and H), rev-vdW-DF2 was off by a mean 0.29 eV (23% of their mean size), and by 56% in the changes between them, which missed our mark. The first figure is 25% in RPBE, 25% in BEEF-vdW and 30% in r²SCAN+rVV10. Those on a lattice site were off by 0.70 eV (50%) and 0.75 eV (79%), against measurements that we had marked beforehand as weak.", "In random samples, the differences between a case's states and tops moved by a mean 0.01 eV (1% of their mean size) and at most 0.10 eV, in 174 cases, with two more k-points each way in rev-vdW-DF2. Lone atoms' formation energies then moved by a mean 0.01 eV (1% of their mean size) and at most 0.14 eV, in 171 cases. The Bader charges' grid wasn't tested.", "Our DFT code, a second code with its own datasets, differed on the energies between states and tops by a mean 0.02 eV (1% of their mean size) and at most 0.14 eV, in 122 cases, and in r²SCAN+rVV10 by a mean 0.02 eV (1% of their mean size) and at most 0.15 eV, in 122 cases. It didn't repeat the formation energies.", "On lattice sites, a larger slab moved those differences in rev-vdW-DF2 by a mean 0.11 eV (13% of their mean size) and at most 0.53 eV, in 18 cases, and the formation energies by a mean 0.09 eV (5% of their mean size) and at most 0.59 eV, in 20 cases.", "Between the atoms, a larger slab moved those differences in rev-vdW-DF2 by a mean 0.08 eV (4% of their mean size) and at most 0.37 eV, in 9 cases, and the formation energies by a mean 0.05 eV (4% of their mean size) and at most 0.20 eV, in 9 cases.", "With three times the starts, on the same potential, 1 of 119 states and 1 of 15 tops were new or over 0.05 eV lower."], "sites": [{"site_under_the_outermost_atoms_Å": 0.3, "the_guest_lies": "in the site", "formation_energy_eV": {"rev-vdW-DF2": -0.64, "RPBE": -0.77, "BEEF-vdW": -0.65, "r²SCAN+rVV10": -0.81, "range": "0.17 eV, 24% of their mean size", "signs": "agree"}, "energy_over_that_at_4.0_Å_eV": {"rev-vdW-DF2": -0.48, "RPBE": -0.5, "BEEF-vdW": -0.52, "r²SCAN+rVV10": -0.55, "range": "0.07 eV, 14% of their mean size", "signs": "agree"}, "in_rev-vdW-DF2": {"move_off_the_site_Å": 0.11, "height_over_the_clean_face's_outermost_atoms_Å": -0.18, "nearest_neighbours_Å": {"Si": [2.36, 2.41, 2.42, 2.42, 2.52], "Ni": [2.69, 2.8]}, "bader_charge_e": -1.35, "largest_move_of_a_film_atom_Å": 0.17, "it_and_its_neighbours_Å": "Pt 0.00 0.00 -0.18; Si 0.29 -0.26 -2.50; Si -2.34 -0.59 -0.24; Si 2.40 -0.21 0.08; Si 0.23 2.41 -0.19; Si 0.97 -2.29 -0.60; Ni -2.10 1.64 -0.53; Ni 1.92 1.41 -1.66"}}, {"site_under_the_outermost_atoms_Å": 0.5, "the_guest_lies": "in the site", "formation_energy_eV": {"rev-vdW-DF2": -0.49, "RPBE": -0.6, "BEEF-vdW": -0.48, "r²SCAN+rVV10": -0.61, "range": "0.13 eV, 24% of their mean size", "signs": "agree"}, "energy_over_that_at_4.0_Å_eV": {"rev-vdW-DF2": -0.33, "RPBE": -0.34, "BEEF-vdW": -0.35, "r²SCAN+rVV10": -0.36, "range": "0.03 eV, 9% of their mean size", "signs": "agree"}, "in_rev-vdW-DF2": {"move_off_the_site_Å": 0.17, "height_over_the_clean_face's_outermost_atoms_Å": -0.37, "nearest_neighbours_Å": {"Si": [2.39, 2.42, 2.45, 2.46, 2.51], "Ni": [2.68, 2.7, 2.84]}, "bader_charge_e": -1.25, "largest_move_of_a_film_atom_Å": 0.2, "it_and_its_neighbours_Å": "Pt 0.00 0.00 -0.37; Si -0.01 -2.38 -0.23; Si -0.95 2.17 0.12; Si 0.09 0.59 -2.74; Si -2.45 0.09 -0.60; Si 2.39 0.77 -0.20; Ni 2.18 -1.56 -0.25; Ni 1.01 2.29 -1.38; Ni 0.10 -1.70 -2.64"}}, {"site_under_the_outermost_atoms_Å": 1.7, "the_guest_lies": "in the site", "formation_energy_eV": {"rev-vdW-DF2": -0.26, "RPBE": -0.34, "BEEF-vdW": -0.23, "r²SCAN+rVV10": -0.36, "range": "0.13 eV, 44% of their mean size", "signs": "agree"}, "energy_over_that_at_4.0_Å_eV": {"rev-vdW-DF2": -0.1, "RPBE": -0.08, "BEEF-vdW": -0.1, "r²SCAN+rVV10": -0.1, "range": "0.02 eV, of values near zero", "signs": "agree"}, "in_rev-vdW-DF2": {"move_off_the_site_Å": 0.08, "height_over_the_clean_face's_outermost_atoms_Å": -1.61, "nearest_neighbours_Å": {"Si": [2.37, 2.41, 2.45, 2.49, 2.52, 2.54], "Ni": [2.68, 2.72, 2.74, 2.82]}, "bader_charge_e": -1.42, "largest_move_of_a_film_atom_Å": 0.19, "it_and_its_neighbours_Å": "Pt 0.00 0.00 -1.61; Si 1.76 0.09 -3.20; Si -1.41 1.52 -2.85; Si 0.72 1.80 -0.13; Si 0.38 -1.68 0.18; Si -1.64 -1.71 -2.46; Si -1.78 0.96 -0.08; Ni 0.94 2.30 -2.63; Ni 2.32 -1.41 -1.37; Ni -1.92 -1.39 -0.24; Ni 0.09 -1.54 -3.97"}}, {"site_under_the_outermost_atoms_Å": 4.0, "the_guest_lies": "in the site", "formation_energy_eV": {"rev-vdW-DF2": -0.16, "RPBE": -0.26, "BEEF-vdW": -0.14, "r²SCAN+rVV10": -0.26, "range": "0.12 eV, 59% of their mean size", "signs": "agree"}, "in_rev-vdW-DF2": {"move_off_the_site_Å": 0.05, "height_over_the_clean_face's_outermost_atoms_Å": -3.93, "nearest_neighbours_Å": {"Si": [2.38, 2.4, 2.42, 2.47, 2.49, 2.5], "Ni": [2.69, 2.71, 2.73, 2.79]}, "bader_charge_e": -1.47, "largest_move_of_a_film_atom_Å": 0.15, "it_and_its_neighbours_Å": "Pt 0.00 0.00 -3.93; Si -1.77 -0.12 -2.34; Si -0.91 -1.71 -5.35; Si 1.38 -1.53 -2.66; Si -0.62 1.55 -5.75; Si 1.77 -0.95 -5.41; Si 1.65 1.69 -3.11; Ni -0.94 -2.32 -2.95; Ni 1.74 1.37 -5.49; Ni -2.33 1.39 -4.18; Ni -0.08 1.55 -1.61"}}], "run_times": ["rev-vdW-DF2 single points on a crystal at several volumes in VASP, 3 runs (1 to 8 atoms): 353 to 1,259 s each on 16 vCPUs (AMD EPYC, Intel Xeon).", "RPBE single points on a crystal at several volumes in VASP, 3 runs (1 to 8 atoms): 21 to 200 s each on 16 vCPUs (AMD EPYC).", "BEEF-vdW single points on a crystal at several volumes in VASP, 3 runs (1 to 8 atoms): 380 to 592 s each on 16 vCPUs (AMD EPYC).", "r²SCAN+rVV10 single points on a crystal at several volumes in VASP, 3 runs (1 to 8 atoms): 106 to 719 s each on 16 vCPUs (AMD EPYC).", "a search with the learned potential PET-MAD, 5 runs (76 atoms): 49 to 86 s each on 16 vCPUs (AMD EPYC, Intel Xeon).", "rev-vdW-DF2 relaxation of a slab in VASP, with the learned potential PET-MAD choosing the steps, 6 runs (76 atoms): 426 to 854 s each on 16 vCPUs (AMD EPYC, Intel Xeon).", "rev-vdW-DF2 single point on a slab in VASP, with Bader's charges by critic2, 5 runs (76 atoms): 608 to 939 s each on 16 vCPUs (AMD EPYC, Intel Xeon).", "RPBE, BEEF-vdW and r²SCAN+rVV10 single points on a slab in VASP, 5 runs (76 atoms): 3,098 to 3,920 s each on 16 vCPUs (AMD EPYC, Intel Xeon).", "rev-vdW-DF2 test for spin in VASP, 5 runs (76 atoms): 2,435 to 5,100 s each on 16 vCPUs (AMD EPYC, Intel Xeon)."]}